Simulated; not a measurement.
{"formula": "CeRhIn5", "space_group": "P4/mmm", "property": "electron–phonon coupling and superconductivity", "method": {"name": "An attempt at harmonic phonons and their coupling to the electrons by linear response in r²SCAN, without spin–orbit coupling, and then at the isotropic Eliashberg equations, with an assumed μ* of 0.13, the conventional value (arXiv:cond-mat/9604124), which we take at the phonons' root mean square energy", "program": "dft", "known_error": "In our tests on 39 superconductors it gave 0.3 to 5.5 times the measured transition temperature, and typically 1.3 times, on 20 its λ was typically 1.5 times the value inferred from experiment, and a few metals that hardly superconduct, or don't, got transitions of up to 12 K, but no crystal in those tests has f electrons among its bands."}, "notes": ["r²SCAN treats the f electrons of Ce as ordinary band electrons, which is wrong where they are nearly localised. Their repulsion, which is left out, makes them heavier, and can break pairs or bind them without phonons, so the real heat capacity and transition may be quite different. Spin–orbit coupling is left out, which may matter with Ce.", "The remaining notes are on the crystal's structure and ground state.", "r²SCAN leaves the 4f electron of trivalent Ce at the Fermi level, which can make an insulator a metal. A partly filled 4f shell has several states in r²SCAN, and a calculation can end in one that is up to 0.1 eV per atom above the lowest.", "r²SCAN can give a metal moments that are too large, or that the real one lacks, and can choose the wrong order."], "caution": "Some of these results are doubtful; see the notes after them.", "values": {"electron_phonon_coupling_lambda": null, "superconducting_temperature_K": null}, "structure": {"cell": {"a": 4.686, "c": 7.53}, "sites": [["Ce", "1a", 0, 0, 0], ["Rh", "1b", 0, 0, 0.5], ["In", "1c", 0.5, 0.5, 0], ["In", "4i", 0, 0.5, 0.3051]], "relaxed_in": "r²SCAN", "starting_structure": "a calculated one from the Materials Project"}, "measured": ["The measured resistivity is 23.08 μΩ cm, in the basal plane, at 300 K, by a four-probe technique, on a single crystal (Park et al., arXiv:0910.2287, 2009).", "The measured Sommerfeld coefficient is about 50 mJ/K² per mole of formula units, in a crystal that orders antiferromagnetically at 3.8 K (quoted by Chen et al., arXiv:cond-mat/0211320, 2002).", "A measured resistivity includes scattering by defects, and in a magnet by spins.", "A measured coefficient includes the enhancement of the electrons' mass by phonons and by spin fluctuations."], "ground_state": {"method": "r²SCAN", "program": "dft", "energy_above_hull_meV_per_atom": 0, "magnetic_order": "antiferromagnetic"}, "notes_on_the_results": {"notes": ["No value is given. The ground state has moments, which a run in PBEsol didn't keep, and this calculation is of the crystal without them.", "The run for the linear response has 2.7 times as many states at the Fermi level as the ground state's, so its coupling could be that of another state. Relaxed again, its volume is 1.2% smaller. The run's numbers follow all the same. They may be far off.", "The DFT code relaxed the crystal again in r²SCAN, where its volume is 1.2% smaller. Linear response gave its harmonic phonons and their coupling to the electrons, on a mesh that stands for a supercell 12 Å wide. The electrons' smearing of 0.4 eV, with which the phonons were calculated, can hide a weak charge-density wave. For the sums over the Fermi surface, the phonons and their coupling were interpolated onto a much denser mesh.", "Coupling: λ = 0.21, with 1.29 states per eV per atom at r²SCAN's Fermi level. The density of states is averaged over much less than 0.1 eV, and a mean over that range differs from it. The phonons that couple have a logarithmic mean of 12.1 meV and a root mean square of 13.8 meV, so λ⟨ω²⟩ = 41 meV². That product goes inversely as the mass of the atoms that move, so it weighs light atoms most, and compares the strength of scattering only between crystals of like masses. The highest phonon is 23.4 meV.", "Phonons under 12.6 meV give half of λ. By wavevector, the 48% of the zone that couples most strongly gives half. The three lowest of the 21 branches give 19%. By the atoms that move, Ce gives 0.03, Rh gives 0.02 and In gives 0.16.", "Transition: the isotropic Eliashberg equations give none down to 0.1 K with an assumed repulsion of μ* = 0.13, or even 0.10.", "The coupling makes the electrons 1 + λ = 1.21 times as heavy, and with that their heat capacity over the temperature is γ = 25.89 mJ/(mol K²) per formula unit. The bands alone give a plasma energy of E = 3.5 eV and a Fermi speed of v = 0.29 × 10⁶ m/s, in the mean over directions. With no isotropic transition, no gap, penetration depth or coherence length is given.", "With an eighth of the points on the mesh for the Fermi surface, λ comes out 6% lower. That is usually mostly the coarser mesh's own error, and no error bar. The full mesh's density of states is within 3% of the converged one. The phonons' own mesh wasn't refined. At q = (0, 0, 0.5), q = (0.5, 0, 0.5) and q = (0.5, 0.5, 0.5) in the reciprocal axes of the cell that is given, where a distortion would double the primitive cell, the phonons are merely interpolated, so an instability there could be missed."]}, "run_times": {"this_property": ["r²SCAN single point, 2 runs (7 atoms): 6 s (75 k-points) and 15 s (576 k-points) on 4 vCPUs (AMD EPYC).", "r²SCAN relaxation (7 atoms, 216 k-points, 5 steps): 14 s on 4 vCPUs (AMD EPYC).", "r²SCAN DFPT electron–phonon coupling with its ground state, Boltzmann resistivity and Eliashberg equations (7 atoms, 216 k-points, 8-point q-mesh, 4,096-point fine k- and q-mesh): 63 min on 16 vCPUs (AMD EPYC).", "Together these used 17 vCPU-hours."]}}